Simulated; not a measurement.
{"formula": "BaPtAuAl5", "space_group": "Imm2", "property": "surface energy and work function", "of": {"face": "(0 1 1)", "terminations": ["half a plane of Ba, with Al at 0.90 Å beneath it as cut", "half a plane of Ba, with Al at 0.96 Å beneath it as cut"]}, "method": {"name": "r²SCAN on a slab", "program": "dft", "known_error": "In our r²SCAN tests, work functions were 0.2 eV too low on average and up to 0.7 (37 faces of 16 crystals), and five elements' mean surface energies within 21% of measurement; compounds' are untested."}, "notes": ["The surface stress is rough: in our test on one face of a metal, it went from 0.8 to 1.9 N/m with the mesh and the thickness.", "The cut leaves half of one plane on each side, and a face that ends in a whole plane can have very different values.", "The cut breaks 26.1 Ba–Al (3.49 to 3.83 Å), 7.5 Al–Al (3.00 Å), 3.7 Au–Al (2.58 Å), 3.7 Ba–Au (3.44 Å), 3.7 Ba–Ba (4.23 Å), 3.7 Ba–Pt (3.50 Å) and 3.7 Pt–Al (2.55 Å) bonds per nm², for the two new faces together.", "The slab's two sides differ, so its energy and stress are their means, and any pair of numbers is in the order of the terminations.", "The slab is bare and stoichiometric. A learned potential (PET-OMat) chose its cut and starting positions, from which r²SCAN relaxed it, with its middle held. A reconstruction may have been missed, and no other thickness was tried.", "The values leave out spin–orbit coupling."], "caution": "Some of these results are doubtful; see the notes after them.", "structure": {"cell": {"a": 4.229, "b": 7.369, "c": 10.335}, "sites": [["Ba", "2a", 0, 0, 0], ["Pt", "2b", 0, 0.5, 0.2303], ["Au", "2b", 0, 0.5, 0.7628], ["Al", "2b", 0, 0.5, 0], ["Al", "4d", 0, 0.1826, 0.6576], ["Al", "4d", 0, 0.1933, 0.3441]], "relaxed_in": "r²SCAN", "starting_structure": "a calculated one from the Open Quantum Materials Database", "slab": {"atoms": 48, "thickness_A": 18.0, "surface_cell": {"a": 6.69, "b": 8.46, "gamma": 108.4}}}, "values": {"mean_surface_energy_J_per_m2": 1.17, "work_function_eV": [2.6, 2.43], "mean_tensile_surface_stress_averaged_over_directions_N_per_m": 1.3, "outer_atoms_move_out_from_slab_middle_A": [{"Ba": -0.04}, {"Ba": -0.09}]}, "ground_state": {"method": "r²SCAN", "program": "dft", "energy_above_hull_meV_per_atom": 0, "magnetic_order": "none"}, "notes_on_the_results": {"notes": ["Relaxing moves Al atoms by up to 1.4 Å, so the values are of a face that has rearranged, and may no longer end as it was cut.", "Another cut of this face gives 1.22 J/m², as the mean of its two sides."]}, "run_times": {"this_property": ["The learned potential PET-OMat, first guess at the structure, which DFT may not use (8 atoms): 10 s on 4 vCPUs (Intel Xeon).", "The learned potential PET-OMat, screening and relaxations of candidate slabs, 3 runs (at most 112 atoms): from 44 s (1 face) to 3.5 min (13 faces) on 16 vCPUs, summing to 5.0 min.", "r²SCAN relaxation in a fixed cell, 5 runs (cell with vacuum): from 41 s (40 atoms, 20 k-points, 6 steps) to 1.8 min (48 atoms, 25 k-points, 9 steps) on 16 vCPUs, summing to 5.7 min.", "r²SCAN single point, 9 runs: from 21 s (8 atoms, 1,488 k-points) to 1.9 min (48 atoms, 56 k-points, cell with vacuum) on 16 vCPUs, summing to 7.8 min.", "Together these used 4.9 vCPU-hours.", "These runs were for 5 cuts of its faces together."]}}